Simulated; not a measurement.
{"formula": "CsAuCl2", "space_group": "P6_3/mmc", "property": "electric field gradients and quadrupole couplings", "method": {"name": "r²SCAN+rVV10", "program": "dft", "known_error": "These runs use's own PAW data, which differ from the ground state's."}, "notes": ["The gradients are for atoms at rest. Vzz is the tensor's principal value of largest size. A coupling is the size of eQVzz/h, for the isotope's tabulated quadrupole moment Q (Stone, IAEA, INDC(NDS)-0833, 2021).", "Spin–orbit coupling is left out, which can move the gradients at and beside Au. In our tests it moved some heavy elements' by next to nothing, and Bi's in Bi₂Se₃ by over half.", "The remaining notes are on the crystal's structure and ground state.", "In our tests on compounds of Rh, Ir, Pd, Pt or Au with oxygen or a halogen, the gap in r²SCAN+rVV10 was typically 30 to 50% narrower than HSE06's, which may itself be too wide.", "With spin–orbit coupling a gap in r²SCAN+rVV10 is usually too narrow, so it needn't be nearer the real one than the gap without."], "structure": {"cell": {"a": 5.605, "c": 13.879}, "sites": [["Cs", "2a", 0, 0, 0], ["Au", "2c", "1/3", "2/3", 0.25], ["Cl", "4f", "1/3", "2/3", 0.0868]], "relaxed_in": "r²SCAN+rVV10", "starting_structure": "a calculated one, made by putting other elements into a structure from the Materials Project or the Crystallography Open Database and relaxing it with the learned potential PET-OMat"}, "values": {"sites": {"Cs": {"Vzz_1e21_V_per_m2": 8.54, "asymmetry": 0.0, "isotope": "133Cs", "quadrupole_coupling_size_MHz": 0.709, "highest_NQR_line_MHz": 0.152}, "Au": {"Vzz_1e21_V_per_m2": -41.1, "asymmetry": 0.0, "Vzz_axis": "along c (towards a neighbouring Cl)", "isotope": "197Au", "quadrupole_coupling_size_MHz": 543, "highest_NQR_line_MHz": 272}, "Cl": {"Vzz_1e21_V_per_m2": 17.7, "asymmetry": 0.0, "isotope": "35Cl", "quadrupole_coupling_size_MHz": 35.0, "highest_NQR_line_MHz": 17.5}}}, "ground_state": {"method": "r²SCAN+rVV10", "program": "dft", "energy_above_hull_meV_per_atom": 167, "magnetic_order": "none"}, "notes_on_the_results": {"notes": ["By Löwdin's projections in the DFT code, Au's d orbitals hold 9.69 electrons, and dxy + dx²−y² − (dxz + dyz)/2 − dz² is +0.29, with z along the axis of Vzz. These counts move charge from anions to cations, so they compare only between sites with like neighbours, and to about 0.03 electron. A positive imbalance makes Vzz more positive, but uneven p orbitals, which aren't counted, often outweigh it.", "The gradient at Au is less sure than the known error says. Those of linear gold(I) were 11 to 38% too small, and those of square-planar gold(III) up to 1.9 mm/s off, most of all where the measured one is near zero."]}, "run_times": {"this_property": ["r²SCAN+rVV10 single point with electric field gradients (8 atoms, 147 k-points): 5 s on 4 vCPUs (AMD EPYC).", "r²SCAN+rVV10 single point (8 atoms, 147 k-points): 24 s on 4 vCPUs (Intel Xeon).", "Together these used 1.9 vCPU-minutes."]}}